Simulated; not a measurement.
{"material": "amorphous SiO₂/largely crystalline HfO₂ with an oxide layer of 75% Ge and 25% Sr", "family": "dipole layers between amorphous silica and largely crystalline hafnia", "design": {"dopant": "Ge", "codopant": "Sr", "share": 25}, "added_cations_1e14_per_cm2": {"Ge": 5.44, "Sr": 1.81}, "method": "Learned potentials made this structure. NEP89 quenched the two films, and PET-MAD relaxed them, and then, with every mass set to 25 u, melted the middle of the stack at 5000 K, held it at 3200 K for 4.5 ps, cooled it to 1400 K in 9 ps and then to 100 K, and relaxed it. r²SCAN at 500 eV (PAW, Γ point, dipole correction) then relaxed it for up to 12 steps, towards 0.12 eV/Å. Atoms tagged 0 stayed where the potentials put them, and those tagged 2 moved as one body. The undoped stacks' and crystalline oxides' values were calculated beforehand in the DFT code, with the same PAW files. A threshold shift is the vacuum step of a blank, which is the same stack with a layer of HfO₂, less this stack's.", "check_against_measurements": "This method missed its check: for six elements, differences between mean shifts were 0.32 V off, where 0.25 was allowed and predicting no change gives 0.44. That supports a large change's direction, and not its size. The other quantities are unchecked. No measured shift was compared for Ge. Measured with Sr alone, in other stacks: the most negative of five caps of unknown dose (Kirsch et al., Applied Physics Letters, 2008), whose shifts were 0.25 to 0.6 V in size (Sivasubramani et al., VLSI Symposium 2007).", "limits": "There is no silicon channel, gate metal or fixed charge, and the layer was put at the interface by hand. The potentials have no explicit long-range electrostatics. PET-MAD's energies favour large dipoles more than r²SCAN's do, so it probably exaggerates differences between layers. The slab's free faces can set its gap. The melt's height is fixed by an assumed volume for each oxide, which the added thickness mostly repeats.", "note": "This is one small glass. Its step scatters from glass to glass by 0.6 to 1.2 V, depending on the layer, so only the mean of many is a prediction. A state's shares are as the DFT code divides it among the atoms, and another division would give other shares.", "zero_of_the_shifts": "The blank only adds HfO₂ to HfO₂, which should shift nothing, yet its vacuum step lies 0.26 ± 0.05 V from that of the stack with no layer, for an unknown cause. So the zero of these shifts is unsure by about that much, and those from the blank were mostly more negative than the measured ones.", "threshold_shift_of_all_cells_V": {"mean": -0.5, "standard_error": 0.07, "cells": 128, "mean_from_the_stack_with_no_layer": -0.235}, "r2SCAN": {"vacuum_step_hafnia_less_silica_eV": -0.385, "slab_gap_eV": 3.806, "highest_filled_state_shares": {"O": 0.95, "Si": 0.0, "Hf": 0.05, "Sr": 0.0, "Ge": 0.0}, "lowest_empty_state_shares": {"O": 0.66, "Si": 0.13, "Hf": 0.02, "Sr": 0.03, "Ge": 0.16}, "threshold_shift_V": -1.232, "largest_force_left_eV_per_angstrom": 0.097, "dopants": {"Ge": {"effective_coordination_number": 4.18, "oxygen_bond_angstrom": 1.779, "share_of_its_oxygens_on_Si": 0.14, "share_of_its_oxygens_on_Hf": 0.67}, "Sr": {"effective_coordination_number": 3.92, "oxygen_bond_angstrom": 2.47, "share_of_its_oxygens_on_Si": 0.22, "share_of_its_oxygens_on_Hf": 0.67}}, "Si_O_Si_bridges": 46, "oxygens_on_one_Si": 4, "O_O_bonds": 0}, "structure_from_the_learned_potentials": {"cell_angstrom": [10.5, 10.5, 29.0], "elements": "O O O O Si O Si O O O O O Si O O Si Si Si O Si Si O O O Si O Si O O Si O O O Si O O O O O Si Si O O Si O O O O O Si Si O O O O O O Si Si O Si O O O Si Si O O Si O O Si O O Hf Hf O O O O O O O O O Hf Hf O Hf O Hf Hf Hf Hf O O Hf O Hf O O O O O O O O Hf Hf O Hf Hf Hf O O O Hf O O O O O O Hf O Hf O O O O O O Hf Hf O O O Hf O O O O Hf Hf O Sr O O O O O O O Ge Ge Ge O Ge Sr O O O Ge Ge O O", "tags": "1011000011011110101110010000111011011111000100010111010000001110010100101121121211222112121112222122121112122222112222212112111112122121111222121111111111111111111111", "positions_angstrom": [[4.104, 9.022, 9.036], [8.443, 6.073, 7.658], [6.938, 7.486, 12.079], [4.162, 9.875, 16.194], [9.724, 2.888, 8.139], [2.887, 0.908, 7.844], [4.263, 3.494, 6.812], [10.034, 6.24, 5.648], [0.77, 9.248, 9.962], [1.609, 0.333, 11.909], [4.219, 4.968, 6.145], [0.235, 8.708, 12.481], [3.438, 1.826, 9.054], [5.273, 7.016, 10.142], [1.475, 6.379, 12.463], [7.697, 0.242, 5.669], [1.768, 1.94, 11.53], [8.454, 5.959, 6.025], [8.05, 2.494, 11.501], [2.896, 6.354, 11.74], [5.404, 7.705, 11.629], [3.634, 6.554, 8.007], [2.22, 6.694, 5.842], [7.487, 4.23, 9.52], [1.938, 1.7, 6.757], [7.77, 4.581, 5.435], [6.352, 8.117, 5.929], [4.83, 7.526, 5.784], [8.753, 6.347, 10.284], [9.414, 1.832, 10.968], [7.358, 4.944, 12.039], [3.028, 2.708, 6.056], [8.906, 8.833, 8.859], [8.677, 5.288, 9.051], [8.655, 2.882, 6.952], [5.533, 3.242, 11.133], [5.042, 9.312, 11.499], [4.178, 7.075, 12.524], [2.205, 2.188, 10.021], [7.075, 3.709, 11.028], [7.491, 9.409, 8.312], [9.236, 10.458, 5.226], [0.541, 7.594, 7.743], [0.375, 9.857, 11.408], [6.641, 9.567, 5.197], [3.904, 3.24, 8.404], [10.012, 4.357, 8.774], [6.615, 9.908, 9.566], [6.643, 8.289, 7.511], [3.914, 7.428, 9.306], [8.092, 6.36, 11.786], [10.131, 4.965, 15.778], [7.672, 0.173, 7.303], [9.533, 0.26, 11.363], [0.144, 10.117, 7.51], [0.609, 8.67, 5.342], [5.844, 3.1, 6.641], [0.024, 8.908, 8.591], [0.727, 7.261, 6.142], [7.322, 1.73, 5.117], [0.244, 7.21, 13.104], [3.279, 4.822, 11.436], [2.698, 7.157, 10.342], [1.306, 0.767, 5.585], [0.179, 10.134, 5.88], [5.061, 9.955, 9.978], [0.671, 2.4, 7.558], [9.296, 6.551, 12.821], [3.73, 6.478, 6.409], [7.495, 7.1, 5.383], [4.522, 0.966, 9.897], [7.357, 3.101, 6.023], [2.379, 8.842, 19.637], [7.892, 3.697, 18.172], [7.44, 7.139, 23.455], [1.39, 3.841, 19.798], [9.248, 1.815, 16.469], [8.588, 1.889, 23.883], [5.007, 2.114, 17.613], [8.914, 3.64, 22.07], [5.062, 8.945, 20.196], [10.333, 8.922, 20.204], [3.338, 5.385, 23.88], [0.94, 3.636, 21.877], [0.901, 8.888, 23.836], [1.324, 0.135, 19.888], [9.136, 2.167, 18.569], [8.589, 8.887, 23.883], [6.724, 3.86, 19.829], [6.188, 3.641, 21.87], [1.224, 7.108, 16.427], [3.847, 5.561, 18.039], [1.108, 7.142, 19.827], [7.44, 3.639, 23.456], [3.344, 8.892, 23.879], [6.147, 8.89, 23.824], [4.78, 8.891, 22.35], [2.37, 1.909, 20.147], [10.031, 8.889, 22.361], [3.343, 1.889, 23.879], [2.981, 7.423, 17.388], [3.659, 3.639, 22.062], [1.993, 5.293, 16.954], [0.029, 5.388, 20.254], [2.471, 5.69, 19.654], [3.664, 7.14, 22.07], [1.551, 9.228, 16.044], [4.779, 1.891, 22.349], [7.443, 0.138, 23.456], [0.899, 1.89, 23.838], [10.031, 1.89, 22.362], [2.193, 3.638, 23.46], [6.589, 0.181, 19.798], [0.225, 0.123, 18.167], [8.912, 7.142, 22.065], [6.143, 5.39, 23.827], [2.193, 7.139, 23.461], [6.19, 7.138, 21.868], [0.942, 7.142, 21.876], [7.933, 7.211, 18.133], [3.663, 0.142, 22.063], [3.073, 3.57, 18.487], [5.649, 10.23, 18.087], [2.198, 0.139, 23.461], [5.106, 5.106, 19.743], [6.613, 7.157, 19.718], [5.215, 7.184, 18.238], [10.324, 1.821, 20.241], [5.01, 1.777, 20.18], [0.895, 5.393, 23.828], [2.52, 3.816, 14.882], [8.585, 5.392, 23.88], [4.777, 5.389, 22.352], [0.992, 3.702, 16.213], [6.147, 1.892, 23.823], [7.661, 8.94, 19.968], [6.786, 0.592, 15.616], [4.066, 8.916, 18.296], [4.865, 4.699, 16.446], [8.916, 0.139, 22.07], [0.942, 0.138, 21.881], [6.191, 0.138, 21.87], [9.065, 8.804, 18.42], [10.027, 5.392, 22.355], [4.517, 1.839, 15.124], [7.949, 5.409, 16.512], [9.368, 1.883, 9.357], [5.002, 4.128, 13.724], [0.361, 3.302, 18.159], [0.132, 7.441, 18.038], [1.537, 1.558, 15.86], [0.514, 7.318, 14.635], [3.033, 2.332, 12.483], [3.759, 1.999, 18.908], [4.203, 3.589, 15.249], [8.309, 0.353, 16.398], [7.615, 1.963, 20.047], [5.238, 0.746, 16.483], [2.968, 0.152, 14.226], [8.143, 0.297, 18.266], [8.978, 9.264, 16.372], [2.822, 0.432, 18.226], [1.461, 0.205, 16.902], [4.246, 3.64, 12.261], [7.617, 5.501, 20.267], [0.253, 2.541, 11.639]]}, "structure_after_r2SCAN": {"cell_angstrom": [10.5, 10.5, 29.0], "elements": "O O O O Si O Si O O O O O Si O O Si Si Si O Si Si O O O Si O Si O O Si O O O Si O O O O O Si Si O O Si O O O O O Si Si O O O O O O Si Si O Si O O O Si Si O O Si O O Si O O Hf Hf O O O O O O O O O Hf Hf O Hf O Hf Hf Hf Hf O O Hf O Hf O O O O O O O O Hf Hf O Hf Hf Hf O O O Hf O O O O O O Hf O Hf O O O O O O Hf Hf O O O Hf O O O O Hf Hf O Sr O O O O O O O Ge Ge Ge O Ge Sr O O O Ge Ge O O", "tags": "1011000011011110101110010000111011011111000100010111010000001110010100101121121211222112121112222122121112122222112222212112111112122121111222121111111111111111111111", "positions_angstrom": [[4.126, 9.013, 9.024], [8.443, 6.073, 7.658], [7.034, 7.501, 12.049], [3.541, 10.032, 16.608], [9.724, 2.888, 8.139], [2.887, 0.908, 7.844], [4.263, 3.494, 6.812], [10.034, 6.24, 5.648], [0.745, 9.198, 9.992], [1.637, 0.346, 11.897], [4.219, 4.968, 6.145], [0.34, 8.779, 12.614], [3.448, 1.824, 9.063], [5.341, 7.012, 10.112], [1.597, 6.485, 12.583], [7.697, 0.242, 5.669], [1.782, 1.953, 11.56], [8.454, 5.959, 6.025], [8.07, 2.483, 11.52], [2.976, 6.37, 11.798], [5.492, 7.696, 11.61], [3.634, 6.554, 8.007], [2.22, 6.694, 5.842], [7.473, 4.26, 9.607], [1.938, 1.7, 6.757], [7.77, 4.581, 5.435], [6.352, 8.117, 5.929], [4.83, 7.526, 5.784], [8.822, 6.348, 10.298], [9.425, 1.817, 10.973], [7.498, 4.966, 12.127], [3.028, 2.708, 6.056], [8.906, 8.827, 8.838], [8.674, 5.29, 9.075], [8.655, 2.882, 6.952], [5.57, 3.299, 11.436], [5.082, 9.282, 11.467], [4.314, 7.029, 12.524], [2.251, 2.205, 10.058], [7.104, 3.738, 11.147], [7.491, 9.409, 8.312], [9.236, 10.458, 5.226], [0.541, 7.594, 7.743], [0.41, 9.848, 11.445], [6.641, 9.567, 5.197], [3.904, 3.24, 8.404], [10.012, 4.357, 8.774], [6.627, 9.93, 9.553], [6.643, 8.289, 7.511], [3.958, 7.415, 9.315], [8.212, 6.386, 11.826], [9.661, 5.198, 16.166], [7.672, 0.173, 7.303], [9.559, 0.244, 11.368], [0.144, 10.117, 7.51], [0.609, 8.67, 5.342], [5.844, 3.1, 6.641], [0.024, 8.908, 8.591], [0.727, 7.261, 6.142], [7.322, 1.73, 5.117], [0.351, 7.27, 13.249], [3.299, 4.818, 11.51], [2.772, 7.143, 10.38], [1.306, 0.767, 5.585], [0.179, 10.134, 5.88], [5.075, 9.951, 9.977], [0.671, 2.4, 7.558], [9.423, 6.623, 12.836], [3.73, 6.478, 6.409], [7.495, 7.1, 5.383], [4.544, 0.97, 9.89], [7.357, 3.101, 6.023], [1.826, 8.958, 20.069], [7.368, 3.79, 18.626], [6.896, 7.257, 23.899], [0.815, 3.938, 20.212], [8.652, 1.879, 16.891], [8.044, 2.008, 24.327], [4.435, 2.237, 18.014], [8.37, 3.759, 22.514], [4.515, 9.073, 20.637], [9.787, 9.032, 20.638], [2.794, 5.504, 24.324], [0.396, 3.755, 22.321], [0.357, 9.007, 24.28], [0.781, 0.264, 20.337], [8.594, 2.242, 18.989], [8.045, 9.006, 24.327], [6.189, 3.933, 20.278], [5.645, 3.76, 22.314], [0.701, 7.262, 16.774], [3.305, 5.671, 18.407], [0.554, 7.246, 20.252], [6.896, 3.758, 23.9], [2.8, 9.011, 24.323], [5.604, 9.009, 24.268], [4.236, 9.01, 22.794], [1.839, 2.036, 20.59], [9.488, 9.008, 22.805], [2.799, 2.008, 24.323], [2.424, 7.577, 17.752], [3.115, 3.758, 22.506], [1.492, 5.446, 17.306], [-0.513, 5.504, 20.685], [1.919, 5.809, 20.02], [3.12, 7.258, 22.514], [0.898, 9.396, 16.445], [4.235, 2.01, 22.794], [6.899, 0.256, 23.9], [0.355, 2.009, 24.282], [9.487, 2.009, 22.806], [1.649, 3.756, 23.904], [6.033, 0.262, 20.234], [-0.342, 0.269, 18.622], [8.368, 7.261, 22.509], [5.599, 5.508, 24.271], [1.649, 7.258, 23.905], [5.646, 7.256, 22.312], [0.398, 7.26, 22.32], [7.378, 7.283, 18.588], [3.119, 0.26, 22.507], [2.478, 3.678, 18.863], [5.064, 10.348, 18.517], [1.654, 0.257, 23.906], [4.576, 5.131, 20.046], [6.063, 7.245, 20.16], [4.633, 7.299, 18.693], [9.801, 1.972, 20.666], [4.473, 1.913, 20.598], [0.352, 5.512, 24.272], [2.006, 3.89, 15.201], [8.042, 5.51, 24.324], [4.233, 5.507, 22.796], [0.496, 3.885, 16.608], [5.603, 2.01, 24.267], [7.114, 9.023, 20.414], [6.214, 0.631, 16.06], [3.496, 9.027, 18.738], [4.302, 4.821, 16.771], [8.372, 0.258, 22.514], [0.398, 0.257, 22.325], [5.647, 0.257, 22.314], [8.516, 8.873, 18.867], [9.483, 5.511, 22.8], [4.012, 1.957, 15.495], [7.431, 5.474, 16.974], [9.369, 1.884, 9.357], [4.631, 4.197, 14.054], [-0.206, 3.442, 18.544], [-0.391, 7.553, 18.442], [0.984, 1.717, 16.327], [0.594, 7.346, 14.79], [2.955, 2.379, 12.597], [3.212, 2.136, 19.328], [3.696, 3.705, 15.55], [7.738, 0.404, 16.839], [7.09, 2.033, 20.48], [4.666, 0.86, 16.904], [2.34, 0.36, 14.68], [7.578, 0.36, 18.697], [8.415, 9.312, 16.812], [2.249, 0.553, 18.667], [0.893, 0.352, 17.357], [4.19, 3.677, 12.48], [7.042, 5.596, 20.741], [0.257, 2.536, 11.631]]}, "run_times": ["melt and quench of 2 cells with the learned potential PET-MAD, 64 runs (166 atoms): 2,012 to 7,295 s each on 4 vCPUs (AMD EPYC, Intel Xeon).", "r²SCAN relaxation, 128 runs (166 atoms): 103 to 1,021 s each on 16 vCPUs (AMD EPYC, Intel Xeon).", "HSE06 single point, 4 runs (166 atoms): 735 to 802 s each on 16 vCPUs (AMD EPYC, Intel Xeon)."]}